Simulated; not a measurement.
{"material": "amorphous Zr₄₅La₂₃Ta₁₈Hf₁₄ oxide", "family": "amorphous high-κ oxides", "design": {"base": "Zr", "second": "La", "second_percent": 23, "third": "Hf", "third_percent": 14, "fourth": "Ta", "fourth_percent": 18, "nitrogen": 0}, "nominal_atomic_percent": {"Hf": 4.71, "La": 7.73, "O": 66.39, "Ta": 6.05, "Zr": 15.13}, "method": "One cell of this glass, which learned potentials quenched from the melt and DFT then relaxed. One cell's values scatter about the glass's. Springs kept the hot anions from pairing. So fast a quench leaves more disorder than a real glass has, and the composition may really crystallise or unmix. VASP then calculated the cells in r²SCAN+rVV10 at one k-point, without spin. A cell counts as relaxed if no force is over 0.15 eV/Å. A learned potential proposes how the ions follow a strain or a field, and directions in which it slides are pinned. That can leave one cell's modulus a fifth too high. The moduli are Voigt's averages, an upper bound. Neighbours are counted within 1.32 times the cation's usual distance to its three nearest anions, and their means are over the cations. The mean bond length averages each kind of bond's median. The formation energy is from the elements' crystals and molecules, whose runs had their own cutoff and k-meshes, with no correction. The electrons' responses are plain r²SCAN's. The spectrum is of independent electrons on a finer mesh, with the empty bands raised by HSE06's shift. Tauc's line is fitted where α is 30,000 to 200,000 per cm, and no gap is given where it ends well below the cells' lowest transitions. The index is at 633 nm, from ε∞ in a finite field, with that spectrum's dispersion.", "check_against_measurements": {"summary": "Against measurements on dense films and bulk glasses of oxides and oxynitrides, this method's mean error, and its root-mean-square error in a change, were: density 1% low and 5% (45 cases); Young's modulus 18% low and 21% (29 cases); index 1% high and 3% (34 cases); dielectric constant κ 3% low and 37% (76 cases); Tauc gap 13% low and 23% (31 cases, and 1 with no value). Over amorphous materials of all sorts, they were 1% high and 2% for 50 bond lengths, and 1% high and 13% for 53 coordination numbers. No formation energy or thermal conductivity was compared.", "properties": {"density": {"bar": "met", "least_change_taken_as_resolved": "12%"}, "Young's modulus": {"bar": "missed, with an error in a change of 21% (23% among films), against a bar of 11% and 64% for predicting no change", "least_change_taken_as_resolved": "26%"}, "refractive index": {"bar": "missed, with an error in a change of 4.1% among films, against a bar of 3.5% and 19% for predicting no change", "least_change_taken_as_resolved": "7%"}, "dielectric constant κ": {"bar": "missed, with an error in a change of 37% (45% among films), against a bar of 15% and 90% for predicting no change", "least_change_taken_as_resolved": "57%"}, "Tauc gap": {"bar": "missed, with an error in a change of 23%, against a bar of 9% and 39% for predicting no change", "least_change_taken_as_resolved": "26%"}, "mean bond length": {"bar": "missed, with an error in a change of 2.7% among films, against a bar of 2% and 22% for predicting no change", "least_change_taken_as_resolved": "4%"}, "mean coordination number": {"bar": "missed, with an error in a change of 13% (15% among films), against a bar of 10% and 69% for predicting no change", "least_change_taken_as_resolved": "17%"}}}, "known_limit": "In the comparison with measurements, five of nine films with much La or Zr had a calculated κ of 1.6 to 1.8 times the measured one, though two of LaLuO₃ had a third too little. So a rise in κ that comes from adding either may not be real.", "atoms_in_the_cell": {"Hf": 5, "La": 8, "O": 69, "Ta": 6, "Zr": 16}, "density_g_per_cm3": 6.603, "youngs_modulus_gpa": 104.21, "mean_coordination": 6.429, "mean_bond_length_angstrom": 2.215, "formation_energy_ev_per_atom": -3.597, "bulk_modulus_gpa": 83.298, "shear_modulus_gpa": 40.345, "failures": [], "structure_from_the_learned_potential": {"cubic_cell_side_angstrom": 11.264, "positions_angstrom": {"Hf": [[10.69, 1.852, 2.888], [0.769, 10.613, 1.249], [7.072, 8.179, 1.584], [2.433, 0.969, 4.27], [1.081, 11.161, 7.098]], "La": [[11.246, 5.223, 4.248], [7.8, 2.44, 4.693], [3.474, 0.826, 10.533], [7.896, 3.887, 8.609], [5.043, 1.206, 7.099], [1.733, 6.727, 10.618], [3.916, 6.677, 3.168], [8.042, 1.095, 0.488]], "O": [[7.634, 10.945, 9.931], [7.392, 6.261, 9.381], [9.214, 2.437, 7.111], [4.608, 4.027, 11.239], [9.106, 2.875, 2.135], [5.605, 7.959, 8.375], [6.893, 1.907, 8.572], [8.009, 9.482, 7.876], [5.712, 2.939, 5.667], [3.986, 6.132, 9.946], [7.359, 0.408, 6.462], [10.756, 6.698, 0.177], [9.175, 6.422, 4.866], [5.193, 5.696, 5.164], [9.922, 5.68, 2.241], [8.305, 8.416, 10.947], [10.205, 3.088, 4.679], [6.568, 7.221, 3.305], [3.856, 4.663, 7.105], [0.593, 1.86, 8.061], [0.895, 0.296, 10.681], [3.968, 2.248, 8.833], [3.127, 2.383, 5.539], [1.979, 5.133, 1.276], [9.408, 0.733, 4.045], [5.666, 4.644, 8.825], [11.152, 9.437, 3.171], [9.026, 8.226, 2.359], [1.141, 0.617, 2.786], [3.251, 2.198, 1.467], [9.14, 9.304, 5.367], [1.941, 3.078, 10.499], [1.093, 3.163, 3.128], [4.966, 10.08, 9.83], [0.544, 8.739, 0.742], [6.999, 10.293, 4.128], [0.656, 9.218, 6.766], [2.069, 10.605, 5.317], [3.445, 7.338, 7.119], [4.234, 0.396, 3.813], [5.818, 7.875, 11.14], [0.39, 4.374, 6.567], [7.294, 6.123, 0.986], [3.229, 7.404, 1.079], [7.019, 3.465, 0.647], [3.031, 8.325, 4.239], [10.114, 0.174, 1.611], [7.548, 4.631, 3.438], [1.825, 5.235, 8.721], [5.253, 9.193, 1.973], [10.322, 10.865, 7.793], [0.038, 2.555, 0.862], [2.773, 8.666, 9.839], [6.706, 7.582, 6.005], [6.605, 1.71, 2.837], [5.439, 0.897, 0.785], [5.122, 10.102, 6.79], [2.82, 10.481, 0.975], [9.138, 4.706, 10.89], [9.436, 1.812, 9.785], [7.279, 5.109, 6.521], [7.623, 10.304, 1.741], [2.57, 5.147, 4.861], [4.479, 3.932, 3.213], [10.05, 7.395, 8.53], [2.784, 10.96, 8.092], [0.61, 1.269, 5.561], [0.734, 6.974, 5.748], [0.851, 7.093, 3.085]], "Ta": [[10.762, 7.586, 1.899], [10.957, 2.68, 6.46], [1.771, 3.346, 1.297], [7.4, 6.109, 4.736], [4.189, 3.956, 5.101], [8.496, 4.598, 1.465]], "Zr": [[6.924, 9.617, 6.018], [0.138, 1.98, 10.095], [3.556, 4.156, 9.252], [8.386, 0.53, 8.233], [5.785, 5.73, 10.652], [3.986, 8.973, 0.281], [5.724, 11.066, 2.675], [9.085, 10.176, 3.356], [5.276, 2.855, 1.592], [5.539, 6.19, 7.232], [9.165, 6.773, 10.192], [2.08, 5.853, 6.801], [1.23, 8.667, 4.697], [6.819, 9.091, 9.634], [9.956, 8.903, 7.172], [3.849, 9.078, 8.152]]}}, "structure_relaxed_by_dft": {"cubic_cell_side_angstrom": 11.244, "positions_angstrom": {"Hf": [[10.664, 1.826, 2.888], [0.751, 10.584, 1.208], [7.052, 8.156, 1.586], [2.403, 1.066, 4.198], [1.096, 11.184, 7.05]], "La": [[0.035, 5.215, 4.227], [7.79, 2.411, 4.716], [3.473, 0.823, 10.509], [7.878, 3.833, 8.651], [5.002, 1.184, 7.074], [1.714, 6.722, 10.608], [3.919, 6.668, 3.16], [8.01, 1.075, 0.488]], "O": [[7.653, 10.89, 9.904], [7.352, 6.314, 9.328], [9.175, 2.428, 7.093], [4.57, 4.054, 0.03], [9.094, 2.852, 2.115], [5.588, 7.966, 8.34], [6.875, 1.865, 8.561], [8.034, 9.446, 7.846], [5.693, 2.924, 5.663], [3.979, 6.132, 9.895], [7.355, 0.399, 6.433], [10.729, 6.681, 0.167], [9.187, 6.39, 4.838], [5.21, 5.682, 5.175], [9.895, 5.66, 2.225], [8.3, 8.369, 10.94], [10.167, 3.114, 4.652], [6.571, 7.206, 3.323], [3.854, 4.676, 7.108], [0.585, 1.877, 8.036], [0.884, 0.309, 10.636], [3.984, 2.253, 8.833], [3.102, 2.397, 5.568], [1.901, 5.138, 1.338], [9.391, 0.721, 4.047], [5.665, 4.615, 8.84], [11.128, 9.417, 3.137], [8.999, 8.202, 2.355], [1.113, 0.577, 2.751], [3.254, 2.16, 1.506], [9.139, 9.278, 5.331], [1.958, 3.08, 10.507], [1.159, 3.063, 3.176], [4.96, 10.061, 9.824], [0.542, 8.702, 0.724], [6.974, 10.255, 4.113], [0.715, 9.23, 6.762], [2.044, 10.656, 5.252], [3.413, 7.358, 7.111], [4.211, 0.442, 3.811], [5.813, 7.87, 11.116], [0.382, 4.396, 6.554], [7.225, 6.088, 1.007], [3.269, 7.347, 1.052], [7.0, 3.429, 0.635], [3.052, 8.325, 4.253], [10.072, 0.17, 1.6], [7.529, 4.613, 3.405], [1.801, 5.224, 8.719], [5.22, 9.146, 1.985], [10.319, 10.853, 7.725], [0.058, 2.556, 0.877], [2.749, 8.658, 9.825], [6.733, 7.546, 6.01], [6.588, 1.697, 2.846], [5.424, 0.882, 0.797], [5.121, 10.073, 6.76], [2.8, 10.452, 0.972], [9.089, 4.706, 10.852], [9.411, 1.81, 9.768], [7.293, 5.076, 6.518], [7.584, 10.267, 1.731], [2.561, 5.172, 4.861], [4.451, 3.933, 3.228], [10.088, 7.374, 8.507], [2.802, 10.977, 8.052], [0.597, 1.314, 5.513], [0.708, 6.999, 5.755], [0.866, 7.1, 3.091]], "Ta": [[10.737, 7.562, 1.904], [10.92, 2.703, 6.435], [1.786, 3.336, 1.309], [7.402, 6.081, 4.743], [4.173, 3.962, 5.131], [8.448, 4.569, 1.488]], "Zr": [[6.925, 9.587, 6.0], [0.132, 2.006, 10.077], [3.545, 4.154, 9.244], [8.392, 0.503, 8.202], [5.767, 5.739, 10.64], [3.982, 8.957, 0.27], [5.683, 11.031, 2.676], [9.064, 10.143, 3.343], [5.261, 2.844, 1.623], [5.573, 6.184, 7.252], [9.167, 6.748, 10.145], [2.059, 5.881, 6.802], [1.249, 8.697, 4.684], [6.832, 9.051, 9.604], [9.984, 8.865, 7.128], [3.828, 9.083, 8.131]]}}, "run_times": ["melt and quench on the learned potential PET-MAD-S 1.6 (with VASP's single points, to correct its pressure), 6 runs (101 to 104 atoms): 6,495 to 7,102 s each on 4 vCPUs (AMD EPYC).", "r²SCAN+rVV10 relaxation in VASP, 6 runs (101 to 104 atoms): 397 to 2,379 s each on 16 vCPUs (AMD EPYC, Intel Xeon).", "r²SCAN response to a field in VASP, 4 runs (101 atoms): 1,597 to 4,111 s each on 16 vCPUs (AMD EPYC, Intel Xeon).", "r²SCAN+rVV10 force constants in VASP, 4 runs (101 atoms): 1,123 to 2,086 s each on 16 vCPUs (AMD EPYC).", "r²SCAN+rVV10 elastic constants in VASP, 6 runs (101 to 104 atoms): 1,604 to 3,780 s each on 16 vCPUs (AMD EPYC, Intel Xeon).", "HSE06 levels in VASP, 4 runs (101 atoms): 355 to 494 s each on 16 vCPUs (AMD EPYC, Intel Xeon).", "r²SCAN optical spectrum in VASP, 4 runs (101 atoms): 712 to 1,283 s each on 16 vCPUs (AMD EPYC, Intel Xeon)."]}